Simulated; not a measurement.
{"formula": "GdPdSb2", "space_group": "P4/nmm", "property": "magnetic ground state among collinear orders", "method": {"name": "r²SCAN", "program": "dft", "known_error": "On compounds whose moments are Gd's in our tests, it told rightly whether a magnet has a net moment or is an antiferromagnet in 74 of 88, and gave a net moment to 14 of the 68 antiferromagnets. Its competing phases and elements may have used one too. Put on one zero, their energies agreed within 0.13 meV per atom in nine of ten, but about one magnetic run in fifty ended in another state."}, "notes": ["The moments are spins alone, and a site's is that within a sphere whose radius is about 0.4 of its atom's shortest bond.", "A label such as Sb2 counts that element's sites, in the structure's order.", "The values with spin–orbit coupling rest on a further run, with no atom moved and the spins started along c. All the others leave it out.", "r²SCAN can choose the wrong magnetic order in a metal."], "caution": "Some of these results are doubtful; see the notes after them.", "values": {"magnetic_order": "antiferromagnetic", "kind_of_order_is_decided_in_this_method": true, "net_moment_μB_per_formula_unit": 0.0, "site_moments_μB": {"Gd": [7.12, -7.12], "Sb2": [0.04, -0.04]}, "with_spin_orbit": {"sizes_of_spin_moments_μB": {"Gd": 7.08}}, "without_it_on_the_same_k_points": {"sizes_of_spin_moments_μB": {"Gd": 7.11}}, "list_of_orders": [{"order": "the ground state's order (spins opposed in none of the Gd–Gd pairs at 4.43 Å, all at 5.77 Å and all at 5.79 Å)", "energy_meV_per_magnetic_atom": -9.0}, {"order": "spins opposed in half of the Gd–Gd pairs at 4.43 Å, half at 5.77 Å and half at 5.79 Å", "energy_meV_per_magnetic_atom": -8.6}, {"order": "spins opposed in none of the Gd–Gd pairs at 4.43 Å, all at 5.77 Å and none at 5.79 Å", "energy_meV_per_magnetic_atom": -4.9}, {"order": "spins opposed in all of the Gd–Gd pairs at 4.43 Å, half at 5.77 Å and half at 5.79 Å", "energy_meV_per_magnetic_atom": -3.0}, {"order": "parallel spins", "energy_meV_per_magnetic_atom": 0}]}, "structure": {"origin_choice": 2, "cell": {"a": 4.433, "c": 9.72}, "sites": [["Gd", "2c", 0.25, 0.25, 0.2494], ["Pd", "2a", 0.75, 0.25, 0], ["Sb", "2b", 0.75, 0.25, 0.5], ["Sb", "2c", 0.25, 0.25, 0.843]], "relaxed_in": "r²SCAN", "starting_structure": "a calculated one from the Open Quantum Materials Database"}, "ground_state": {"method": "r²SCAN", "program": "dft", "energy_above_hull_meV_per_atom": 49}, "notes_on_the_results": {"notes": ["By their coarse meshes of k-points, the list's energies can be several meV off.", "Spins are parallel out to 4.43 Å, and opposed in all of the Gd–Gd pairs at 5.77 Å and in all at 5.79 Å. The spins form alternating (001) layers, 4.9 Å apart.", "This is the lowest state found from six collinear starts. The list's distances and energies, per Gd, are from rougher runs with fewer k-points, on the structure relaxed from parallel spins. With the full k-points, and relaxed only where that promised a gain, this state lies 8.6 meV per Gd below parallel spins. Relaxing this order promised next to no gain, so its structure is the one to which the parallel start relaxed. The list leaves out further states, from −1.9 up."]}}